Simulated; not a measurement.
{"formula": "NdCrO3", "space_group": "Pnma", "property": "Bader charges", "method": {"name": "r²SCAN+U (U = 1 eV on Cr), with Bader's analysis of the density", "program": "our DFT code", "known_error": "In our tests on ten compounds of lanthanides with 4f in the core, our DFT code's charge on the lanthanide was 0.03 to 0.08 e higher than VASP's, and no other element's differed by more."}, "notes": ["A Bader charge is not an oxidation state: in a salt it's usually smaller, and in an alloy it also counts how the atoms share the space.", "Our own script averages the atoms' charges, and gives any maximum of the density on a bond between two like atoms of a non-metal or metalloid to those atoms.", "The remaining notes are on the crystal's structure and ground state.", "Nd is calculated as trivalent, with its 4f electrons held in the core, so their moment and levels are left out. Its PAW file is pslibrary's, regenerated with an added f projector that was set by agreement with VASP.", "In our tests on oxides, the gap in r²SCAN with a U missed measured ones by 0.5 eV on average, and was about as often too wide as too narrow.", "r²SCAN+U can choose the wrong magnetic order, or give one to a crystal that really has none."], "structure": {"cell": {"a": 5.517, "b": 7.714, "c": 5.428}, "sites": [["Nd", "4c", 0.0456, 0.25, 0.4895], ["Cr", "4a", 0, 0, 0], ["O", "4c", 0.4816, 0.25, 0.5805], ["O", "8d", 0.2113, 0.543, 0.7105]], "relaxed_in": "r²SCAN+U (U = 1 eV on Cr)", "starting_structure": "a measured one from the Crystallography Open Database"}, "values": {"mean_charges_e": {"Nd": 2.2, "Cr": 1.85, "O": -1.35}, "mean_basin_volumes_Å3": {"Nd": 15.6, "Cr": 7.4, "O": 11.6}}, "ground_state": {"method": "r²SCAN+U", "program": "our DFT code", "energy_above_hull_meV_per_atom": 0, "magnetic_order_without_4f_moments": "antiferromagnetic"}, "run_times": {"this_property": ["Our DFT code, r²SCAN+U single point with Bader charges (20 atoms, 180 k-points, spin-polarised): 34 s on 16 vCPUs (AMD EPYC)."]}}